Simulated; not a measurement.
{"material": "amorphous Si₀.₈Ga₀.₂O₁.₉ on GaN", "family": "amorphous insulators on GaN and silicon carbide", "design": {"channel": "GaN", "host": "Si", "guest": "Ga", "share": 0.2, "nitrogen": 0}, "what": "one periodic stack of amorphous Si₀.₈Ga₀.₂O₁.₉ and GaN(0001), with two interfaces", "formula": "Ga128H18N120O85Si32", "method": "Quenched from the melt with the learned potential PET-MAD, and partly relaxed in r²SCAN with the channel's inner planes held. The barriers use this stack's line-up, HSE06 edges for the channel, and dielectric-dependent PBE0 edges for the vibrating glass. The channel is two mirrored halves, whose backs are capped with hydrogen and face each other across a gap.", "check_against_measurements": {"summary": "Barriers for holes were compared with 18 photoemission values from three groups, mostly of simple oxides on GaN. A change of insulator within one group's values was 0.63 eV off, against 1.03 eV for predicting no change, but among the metal oxides alone it was hardly better than predicting no change. Barriers for electrons failed the same check (1.6 eV off, no better than no change), and oxynitrides, the interface's own dipole and the other properties are unchecked.", "properties": {"barrier for holes": {"bar": "missed, with an error in a change of 0.63 eV, where 0.5 was allowed and predicting no change gives 1.03", "least_change_taken_as_resolved": "0.65 eV"}}, "failed": {"barrier for electrons": "an error in a change of 1.63 eV, against a bar of 0.50 and 1.60 for predicting no change"}}, "known_limit": "Against 12 measured cases on GaN and SiC, ten of this method's conduction edges were within about 0.8 eV, as often high as low. MgO's was about 3 eV too low, and that of an oxide of Al and Ti 1.5 eV too high. So a change in the barrier for electrons between insulators was no better than predicting none.", "caveats": ["By our own rule, a cell is partly crystallised if its cations' strongest Bragg peak is over half a perfect crystal's. Glassy ones have 0.15 to 0.4 of it, and some lie between.", "The hybrid's gaps of these glasses can miss those of real films by about 2 eV either way. Silica's is 9.9 eV against a measured 8.9 (Afanas'ev and Stesmans, 2000), and MgO's barriers on GaN are 2.3 eV for holes and 0.1 for electrons, against a measured 1.2 and 2.8 (Supardan and colleagues, 2019)."], "against_photoemission": "This very pair wasn't compared. In the check's SiO₂ on GaN, the barrier for holes is within 0.1 eV of the median of 2 series of measurements (whose values span 1.2 eV). This design may miss by another amount.", "quench_ps": 13.8, "partly_crystallised": false, "strongest_bragg_peak_of_the_cations": 0.253, "barriers_ev": {"electrons": 3.122, "holes": 1.94}, "r2scan_gap_at_one_k_point_ev": 1.873, "largest_force_left_ev_angstrom": 0.067, "structure_from_learned_potential": {"lattice_angstrom": [[9.567, 5.524, 0.0], [-9.567, 5.524, 0.0], [0.0, 0.0, 46.819]], "sites_fractional": [["Ga", 0.9988, 0.496, 0.6003], ["Ga", 0.154, 0.8295, 0.5975], ["Ga", 0.0063, 0.0021, 0.5977], ["Ga", 0.1703, 0.3271, 0.6012], ["Ga", 0.3349, 0.6632, 0.5947], ["Ga", 0.3323, 0.159, 0.602], ["Ga", 0.5028, 0.4953, 0.5989], ["Ga", 0.6702, 0.8286, 0.5993], ["Ga", 0.5009, 0.9943, 0.598], ["Ga", 0.6611, 0.3243, 0.5998], ["Ga", 0.8509, 0.6711, 0.5967], ["Ga", 0.8326, 0.1685, 0.598], ["N", 0.1673, 0.6628, 0.5863], ["N", 0.3291, 0.9906, 0.5863], ["N", 0.1751, 0.1704, 0.585], ["N", 0.3328, 0.4965, 0.5858], ["N", 0.501, 0.8283, 0.585], ["N", 0.498, 0.3267, 0.5856], ["N", 0.674, 0.6627, 0.5867], ["N", 0.8361, 0.0014, 0.5861], ["N", 0.6651, 0.1623, 0.584], ["N", 0.831, 0.4924, 0.5863], ["N", 0.9988, 0.8389, 0.581], ["N", 0.0057, 0.3334, 0.5871], ["Ga", 0.166, 0.6662, 0.5436], ["Ga", 0.3326, 0.9996, 0.5443], ["Ga", 0.1687, 0.1676, 0.5439], ["Ga", 0.3326, 0.4979, 0.5436], ["Ga", 0.5009, 0.8338, 0.5431], ["Ga", 0.4993, 0.3314, 0.5443], ["Ga", 0.6677, 0.6661, 0.5442], ["Ga", 0.8343, 0.0003, 0.5441], ["Ga", 0.6667, 0.1667, 0.5432], ["Ga", 0.8322, 0.498, 0.544], ["Ga", 0.9998, 0.8345, 0.5414], ["Ga", 0.0015, 0.3334, 0.5444], ["N", 0.0, 0.5, 0.5301], ["N", 0.1667, 0.8333, 0.5301], ["N", 0.0, 0.0, 0.5301], ["N", 0.1667, 0.3333, 0.5301], ["N", 0.3333, 0.6667, 0.5301], ["N", 0.3333, 0.1667, 0.5301], ["N", 0.5, 0.5, 0.5301], ["N", 0.6667, 0.8333, 0.5301], ["N", 0.5, 0.0, 0.5301], ["N", 0.6667, 0.3333, 0.5301], ["N", 0.8333, 0.6667, 0.5301], ["N", 0.8333, 0.1667, 0.5301], ["Ga", 0.0, 0.5, 0.4883], ["Ga", 0.1667, 0.8333, 0.4883], ["Ga", 0.0, 0.0, 0.4883], ["Ga", 0.1667, 0.3333, 0.4883], ["Ga", 0.3333, 0.6667, 0.4883], ["Ga", 0.3333, 0.1667, 0.4883], ["Ga", 0.5, 0.5, 0.4883], ["Ga", 0.6667, 0.8333, 0.4883], ["Ga", 0.5, 0.0, 0.4883], ["Ga", 0.6667, 0.3333, 0.4883], ["Ga", 0.8333, 0.6667, 0.4883], ["Ga", 0.8333, 0.1667, 0.4883], ["N", 0.1667, 0.6667, 0.4747], ["N", 0.3333, 1.0, 0.4747], ["N", 0.1667, 0.1667, 0.4747], ["N", 0.3333, 0.5, 0.4747], ["N", 0.5, 0.8333, 0.4747], ["N", 0.5, 0.3333, 0.4747], ["N", 0.6667, 0.6667, 0.4747], ["N", 0.8333, 1.0, 0.4747], ["N", 0.6667, 0.1667, 0.4747], ["N", 0.8333, 0.5, 0.4747], ["N", 0.0, 0.8333, 0.4747], ["N", 1.0, 0.3333, 0.4747], ["Ga", 0.1667, 0.6667, 0.4329], ["Ga", 0.3333, 1.0, 0.4329], ["Ga", 0.1667, 0.1667, 0.4329], ["Ga", 0.3333, 0.5, 0.4329], ["Ga", 0.5, 0.8333, 0.4329], ["Ga", 0.5, 0.3333, 0.4329], ["Ga", 0.6667, 0.6667, 0.4329], ["Ga", 0.8333, 1.0, 0.4329], ["Ga", 0.6667, 0.1667, 0.4329], ["Ga", 0.8333, 0.5, 0.4329], ["Ga", 0.0, 0.8333, 0.4329], ["Ga", 1.0, 0.3333, 0.4329], ["N", 0.0, 0.5, 0.4192], ["N", 0.1667, 0.8333, 0.4192], ["N", 0.0, 0.0, 0.4192], ["N", 0.1667, 0.3333, 0.4192], ["N", 0.3333, 0.6667, 0.4192], ["N", 0.3333, 0.1667, 0.4192], ["N", 0.5, 0.5, 0.4192], ["N", 0.6667, 0.8333, 0.4192], ["N", 0.5, 0.0, 0.4192], ["N", 0.6667, 0.3333, 0.4192], ["N", 0.8333, 0.6667, 0.4192], ["N", 0.8333, 0.1667, 0.4192], ["Ga", 0.0, 0.5, 0.3774], ["Ga", 0.1667, 0.8333, 0.3774], ["Ga", 0.0, 0.0, 0.3774], ["Ga", 0.1667, 0.3333, 0.3774], ["Ga", 0.3333, 0.6667, 0.3774], ["Ga", 0.3333, 0.1667, 0.3774], ["Ga", 0.5, 0.5, 0.3774], ["Ga", 0.6667, 0.8333, 0.3774], ["Ga", 0.5, 0.0, 0.3774], ["Ga", 0.6667, 0.3333, 0.3774], ["Ga", 0.8333, 0.6667, 0.3774], ["Ga", 0.8333, 0.1667, 0.3774], ["N", 0.1667, 0.6667, 0.3637], ["N", 0.3333, 1.0, 0.3637], ["N", 0.1667, 0.1667, 0.3637], ["N", 0.3333, 0.5, 0.3637], ["N", 0.5, 0.8333, 0.3637], ["N", 0.5, 0.3333, 0.3637], ["N", 0.6667, 0.6667, 0.3637], ["N", 0.8333, 1.0, 0.3637], ["N", 0.6667, 0.1667, 0.3637], ["N", 0.8333, 0.5, 0.3637], ["N", 0.0, 0.8333, 0.3637], ["N", 1.0, 0.3333, 0.3637], ["H", 0.3333, 1.0, 0.3419], ["H", 0.1667, 0.1667, 0.3419], ["H", 0.3333, 0.5, 0.3419], ["H", 0.5, 0.8333, 0.3419], ["H", 0.6667, 0.6667, 0.3419], ["H", 0.6667, 0.1667, 0.3419], ["H", 0.8333, 0.5, 0.3419], ["H", 0.0, 0.8333, 0.3419], ["H", 1.0, 0.3333, 0.3419], ["Ga", 0.992, 0.4988, 0.9972], ["Ga", 0.1665, 0.8344, 0.0059], ["Ga", 0.0012, 0.9995, 0.9992], ["Ga", 0.1639, 0.3318, 0.0009], ["Ga", 0.3277, 0.6624, 0.0017], ["Ga", 0.342, 0.1699, 0.0004], ["Ga", 0.4957, 0.5026, 0.9979], ["Ga", 0.6664, 0.8304, 0.0011], ["Ga", 0.486, 0.987, 0.9991], ["Ga", 0.665, 0.336, 0.0018], ["Ga", 0.8278, 0.6655, 0.0028], ["Ga", 0.8304, 0.1638, 0.996], ["N", 0.1594, 0.6634, 0.0135], ["N", 0.3307, 0.0005, 0.0154], ["N", 0.1708, 0.167, 0.0132], ["N", 0.3281, 0.4977, 0.0145], ["N", 0.4976, 0.8289, 0.0143], ["N", 0.5009, 0.3392, 0.0142], ["N", 0.6608, 0.6631, 0.015], ["N", 0.8351, 0.0022, 0.0128], ["N", 0.6588, 0.16, 0.0106], ["N", 0.8312, 0.4977, 0.0151], ["N", 0.9985, 0.8331, 0.0143], ["N", 0.9944, 0.3327, 0.0118], ["Ga", 0.1652, 0.6646, 0.0559], ["Ga", 0.3344, 0.0014, 0.0566], ["Ga", 0.1676, 0.1668, 0.0551], ["Ga", 0.3334, 0.4993, 0.0556], ["Ga", 0.5001, 0.8328, 0.0556], ["Ga", 0.5003, 0.3352, 0.0555], ["Ga", 0.6647, 0.6655, 0.0558], ["Ga", 0.8339, 0.001, 0.0547], ["Ga", 0.6662, 0.1653, 0.0542], ["Ga", 0.8337, 0.4996, 0.056], ["Ga", 0.9989, 0.8338, 0.0563], ["Ga", 0.9987, 0.3332, 0.0543], ["N", 0.0, 0.5, 0.0691], ["N", 0.1667, 0.8333, 0.0691], ["N", 0.0, 0.0, 0.0691], ["N", 0.1667, 0.3333, 0.0691], ["N", 0.3333, 0.6667, 0.0691], ["N", 0.3333, 0.1667, 0.0691], ["N", 0.5, 0.5, 0.0691], ["N", 0.6667, 0.8333, 0.0691], ["N", 0.5, 0.0, 0.0691], ["N", 0.6667, 0.3333, 0.0691], ["N", 0.8333, 0.6667, 0.0691], ["N", 0.8333, 0.1667, 0.0691], ["Ga", 0.0, 0.5, 0.1109], ["Ga", 0.1667, 0.8333, 0.1109], ["Ga", 0.0, 0.0, 0.1109], ["Ga", 0.1667, 0.3333, 0.1109], ["Ga", 0.3333, 0.6667, 0.1109], ["Ga", 0.3333, 0.1667, 0.1109], ["Ga", 0.5, 0.5, 0.1109], ["Ga", 0.6667, 0.8333, 0.1109], ["Ga", 0.5, 0.0, 0.1109], ["Ga", 0.6667, 0.3333, 0.1109], ["Ga", 0.8333, 0.6667, 0.1109], ["Ga", 0.8333, 0.1667, 0.1109], ["N", 0.1667, 0.6667, 0.1246], ["N", 0.3333, 1.0, 0.1246], ["N", 0.1667, 0.1667, 0.1246], ["N", 0.3333, 0.5, 0.1246], ["N", 0.5, 0.8333, 0.1246], ["N", 0.5, 0.3333, 0.1246], ["N", 0.6667, 0.6667, 0.1246], ["N", 0.8333, 1.0, 0.1246], ["N", 0.6667, 0.1667, 0.1246], ["N", 0.8333, 0.5, 0.1246], ["N", 0.0, 0.8333, 0.1246], ["N", 1.0, 0.3333, 0.1246], ["Ga", 0.1667, 0.6667, 0.1664], ["Ga", 0.3333, 1.0, 0.1664], ["Ga", 0.1667, 0.1667, 0.1664], ["Ga", 0.3333, 0.5, 0.1664], ["Ga", 0.5, 0.8333, 0.1664], ["Ga", 0.5, 0.3333, 0.1664], ["Ga", 0.6667, 0.6667, 0.1664], ["Ga", 0.8333, 1.0, 0.1664], ["Ga", 0.6667, 0.1667, 0.1664], ["Ga", 0.8333, 0.5, 0.1664], ["Ga", 0.0, 0.8333, 0.1664], ["Ga", 1.0, 0.3333, 0.1664], ["N", 0.0, 0.5, 0.1801], ["N", 0.1667, 0.8333, 0.1801], ["N", 0.0, 0.0, 0.1801], ["N", 0.1667, 0.3333, 0.1801], ["N", 0.3333, 0.6667, 0.1801], ["N", 0.3333, 0.1667, 0.1801], ["N", 0.5, 0.5, 0.1801], ["N", 0.6667, 0.8333, 0.1801], ["N", 0.5, 0.0, 0.1801], ["N", 0.6667, 0.3333, 0.1801], ["N", 0.8333, 0.6667, 0.1801], ["N", 0.8333, 0.1667, 0.1801], ["Ga", 0.0, 0.5, 0.2219], ["Ga", 0.1667, 0.8333, 0.2219], ["Ga", 0.0, 0.0, 0.2219], ["Ga", 0.1667, 0.3333, 0.2219], ["Ga", 0.3333, 0.6667, 0.2219], ["Ga", 0.3333, 0.1667, 0.2219], ["Ga", 0.5, 0.5, 0.2219], ["Ga", 0.6667, 0.8333, 0.2219], ["Ga", 0.5, 0.0, 0.2219], ["Ga", 0.6667, 0.3333, 0.2219], ["Ga", 0.8333, 0.6667, 0.2219], ["Ga", 0.8333, 0.1667, 0.2219], ["N", 0.1667, 0.6667, 0.2356], ["N", 0.3333, 1.0, 0.2356], ["N", 0.1667, 0.1667, 0.2356], ["N", 0.3333, 0.5, 0.2356], ["N", 0.5, 0.8333, 0.2356], ["N", 0.5, 0.3333, 0.2356], ["N", 0.6667, 0.6667, 0.2356], ["N", 0.8333, 1.0, 0.2356], ["N", 0.6667, 0.1667, 0.2356], ["N", 0.8333, 0.5, 0.2356], ["N", 0.0, 0.8333, 0.2356], ["N", 1.0, 0.3333, 0.2356], ["H", 0.3333, 1.0, 0.2573], ["H", 0.1667, 0.1667, 0.2573], ["H", 0.3333, 0.5, 0.2573], ["H", 0.5, 0.8333, 0.2573], ["H", 0.6667, 0.6667, 0.2573], ["H", 0.6667, 0.1667, 0.2573], ["H", 0.8333, 0.5, 0.2573], ["H", 0.0, 0.8333, 0.2573], ["H", 1.0, 0.3333, 0.2573], ["Si", 0.0244, 0.6472, 0.6538], ["O", 0.3659, 0.3811, 0.6857], ["O", 0.4636, 0.7561, 0.9274], ["O", 0.5755, 0.0685, 0.7373], ["Si", 0.8713, 0.1046, 0.6985], ["O", 0.5122, 0.7641, 0.8299], ["O", 0.8188, 0.213, 0.8995], ["O", 0.4642, 0.4949, 0.9598], ["O", 0.8206, 0.6549, 0.9647], ["O", 0.5074, 0.2956, 0.9155], ["O", 0.9774, 0.9096, 0.7925], ["Ga", 0.0891, 0.1007, 0.6618], ["O", 0.3607, 0.7884, 0.8712], ["O", 0.8019, 0.5514, 0.9157], ["Si", 0.7431, 0.1205, 0.9282], ["O", 0.6943, 0.0277, 0.6927], ["Ga", 0.1298, 0.2385, 0.784], ["O", 0.7186, 0.4169, 0.7656], ["Si", 0.4963, 0.4456, 0.7075], ["O", 0.8984, 0.6412, 0.6717], ["O", 0.6458, 0.2865, 0.6385], ["O", 0.4639, 0.5422, 0.7292], ["O", 0.4478, 0.6293, 0.7825], ["Ga", 0.2896, 0.6804, 0.6864], ["O", 0.3053, 0.0221, 0.8295], ["Si", 0.543, 0.2354, 0.9432], ["O", 0.0104, 0.7156, 0.624], ["O", 0.1415, 0.0903, 0.6975], ["O", 0.7945, 0.9913, 0.8016], ["O", 0.0391, 0.0, 0.9613], ["Si", 0.0371, 0.8379, 0.7708], ["O", 0.7027, 0.1545, 0.7891], ["Si", 0.2262, 0.9875, 0.8597], ["O", 0.8937, 0.7988, 0.8904], ["Si", 0.8286, 0.1495, 0.8069], ["Si", 0.2864, 0.8064, 0.7866], ["O", 0.9883, 0.4727, 0.7545], ["O", 0.4874, 0.1844, 0.7753], ["O", 0.8971, 0.0344, 0.6699], ["Si", 0.1768, 0.4744, 0.8787], ["O", 0.3386, 0.0914, 0.8831], ["O", 0.7696, 0.3785, 0.688], ["O", 0.8216, 0.1784, 0.6375], ["Si", 0.0673, 0.0518, 0.7285], ["O", 0.9419, 0.6697, 0.7747], ["O", 0.6549, 0.8305, 0.6372], ["Si", 0.7551, 0.6478, 0.8973], ["O", 0.2384, 0.7772, 0.9212], ["O", 0.6789, 0.55, 0.8695], ["O", 0.4111, 0.1653, 0.9644], ["Si", 0.539, 0.0071, 0.705], ["O", 0.1659, 0.3223, 0.961], ["Ga", 0.7111, 0.9959, 0.652], ["O", 0.0792, 0.998, 0.6319], ["O", 0.8584, 0.5832, 0.7247], ["Si", 0.2122, 0.7412, 0.8875], ["O", 0.2754, 0.5419, 0.8502], ["Si", 0.3549, 0.7074, 0.842], ["Si", 0.629, 0.8066, 0.9309], ["Si", 0.7872, 0.5281, 0.694], ["O", 0.1534, 0.828, 0.871], ["O", 0.248, 0.2478, 0.8105], ["O", 0.6034, 0.1329, 0.9352], ["O", 0.2307, 0.214, 0.9127], ["Si", 0.9338, 0.9279, 0.8688], ["O", 0.2242, 0.4374, 0.76], ["Si", 0.5578, 0.0803, 0.7717], ["O", 0.6717, 0.8178, 0.9634], ["O", 0.47, 0.4744, 0.6363], ["O", 0.0949, 0.014, 0.8592], ["O", 0.6767, 0.3728, 0.9602], ["Si", 0.5415, 0.4404, 0.8513], ["O", 0.1788, 0.7284, 0.6653], ["Si", 0.1548, 0.5371, 0.7471], ["O", 0.653, 0.6953, 0.9127], ["Si", 0.3981, 0.5013, 0.761], ["O", 0.51, 0.5313, 0.829], ["O", 0.2632, 0.4833, 0.9068], ["O", 0.916, 0.0523, 0.7263], ["O", 0.4299, 0.8463, 0.7007], ["O", 0.7019, 0.7287, 0.7967], ["O", 0.5296, 0.0106, 0.6374], ["Ga", 0.3137, 0.4854, 0.943], ["O", 0.9007, 0.0473, 0.8792], ["Ga", 0.8618, 0.3237, 0.6645], ["O", 0.407, 0.3595, 0.8725], ["O", 0.8236, 0.1767, 0.8412], ["Ga", 0.1337, 0.16, 0.9441], ["O", 0.9793, 0.2517, 0.7932], ["O", 0.108, 0.5752, 0.8835], ["O", 0.8382, 0.8505, 0.8414], ["Si", 0.8975, 0.1895, 0.8723], ["O", 0.3723, 0.1375, 0.6393], ["O", 0.3202, 0.577, 0.6587], ["Si", 0.8774, 0.5303, 0.7553], ["O", 0.5139, 0.3297, 0.7261], ["O", 0.6445, 0.5361, 0.6915], ["Ga", 0.377, 0.1982, 0.8155], ["Si", 0.5474, 0.6646, 0.8103], ["O", 0.1912, 0.3046, 0.6419], ["O", 0.5123, 0.1123, 0.6849], ["Si", 0.3437, 0.7698, 0.9439], ["Si", 0.5117, 0.1423, 0.651], ["O", 0.184, 0.5551, 0.7137], ["O", 0.2661, 0.7343, 0.8175], ["O", 0.1938, 0.8792, 0.7797], ["O", 0.4621, 0.4058, 0.7735], ["O", 0.2427, 0.6871, 0.7624], ["Si", 0.3679, 0.2391, 0.896], ["O", 0.4486, 0.9277, 0.7832], ["O", 0.3822, 0.8894, 0.9673], ["O", 0.9512, 0.5072, 0.9591], ["O", 0.0551, 0.3191, 0.8708], ["O", 0.9812, 0.4847, 0.6417], ["Si", 0.8326, 0.8726, 0.8079], ["Si", 0.3389, 0.4412, 0.6562], ["O", 0.5446, 0.3196, 0.8322], ["O", 0.7024, 0.9643, 0.9185], ["O", 0.0339, 0.8962, 0.7391], ["O", 0.1596, 0.1634, 0.7523], ["Si", 0.8236, 0.5288, 0.9489], ["Si", 0.5515, 0.3392, 0.7598], ["O", 0.2753, 0.6203, 0.9626], ["O", 0.8377, 0.1668, 0.9569], ["O", 0.9386, 0.2677, 0.6931]]}, "structure_after_r2scan": {"lattice_angstrom": [[9.567, 5.524, 0.0], [-9.567, 5.524, 0.0], [0.0, 0.0, 46.819]], "sites_fractional": [["Ga", 0.9992, 0.4968, 0.6006], ["Ga", 0.1547, 0.83, 0.5975], ["Ga", 0.0068, 0.003, 0.5981], ["Ga", 0.171, 0.3284, 0.6014], ["Ga", 0.3355, 0.6641, 0.5958], ["Ga", 0.3334, 0.1608, 0.6021], ["Ga", 0.5031, 0.4964, 0.5992], ["Ga", 0.6704, 0.8302, 0.5998], ["Ga", 0.501, 0.9956, 0.5986], ["Ga", 0.6617, 0.3255, 0.6], ["Ga", 0.8514, 0.6725, 0.597], ["Ga", 0.8324, 0.1692, 0.5984], ["N", 0.1676, 0.6633, 0.5864], ["N", 0.3297, 0.9918, 0.5864], ["N", 0.1756, 0.1713, 0.5852], ["N", 0.3332, 0.4977, 0.5859], ["N", 0.5012, 0.8294, 0.5853], ["N", 0.4989, 0.3284, 0.5857], ["N", 0.6743, 0.6643, 0.5869], ["N", 0.8366, 0.0026, 0.5862], ["N", 0.6654, 0.1634, 0.5841], ["N", 0.8319, 0.4938, 0.5865], ["N", 0.9999, 0.8403, 0.5811], ["N", 0.0058, 0.334, 0.5872], ["Ga", 0.1663, 0.6661, 0.5438], ["Ga", 0.3327, 0.9998, 0.5444], ["Ga", 0.1688, 0.1677, 0.5441], ["Ga", 0.3326, 0.4983, 0.5438], ["Ga", 0.5007, 0.8339, 0.5434], ["Ga", 0.4995, 0.3318, 0.5444], ["Ga", 0.6679, 0.6664, 0.5444], ["Ga", 0.8344, 0.0005, 0.5443], ["Ga", 0.6666, 0.1668, 0.5434], ["Ga", 0.8322, 0.4982, 0.5442], ["Ga", 0.9998, 0.8347, 0.5415], ["Ga", 0.0015, 0.3334, 0.5446], ["N", 0.0, 0.5, 0.5301], ["N", 0.1667, 0.8333, 0.5301], ["N", 0.0, 0.0, 0.5301], ["N", 0.1667, 0.3333, 0.5301], ["N", 0.3333, 0.6667, 0.5301], ["N", 0.3333, 0.1667, 0.5301], ["N", 0.5, 0.5, 0.5301], ["N", 0.6667, 0.8333, 0.5301], ["N", 0.5, 0.0, 0.5301], ["N", 0.6667, 0.3333, 0.5301], ["N", 0.8333, 0.6667, 0.5301], ["N", 0.8333, 0.1667, 0.5301], ["Ga", 0.0, 0.5, 0.4883], ["Ga", 0.1667, 0.8333, 0.4883], ["Ga", 0.0, 0.0, 0.4883], ["Ga", 0.1667, 0.3333, 0.4883], ["Ga", 0.3333, 0.6667, 0.4883], ["Ga", 0.3333, 0.1667, 0.4883], ["Ga", 0.5, 0.5, 0.4883], ["Ga", 0.6667, 0.8333, 0.4883], ["Ga", 0.5, 0.0, 0.4883], ["Ga", 0.6667, 0.3333, 0.4883], ["Ga", 0.8333, 0.6667, 0.4883], ["Ga", 0.8333, 0.1667, 0.4883], ["N", 0.1667, 0.6667, 0.4747], ["N", 0.3333, 1.0, 0.4747], ["N", 0.1667, 0.1667, 0.4747], ["N", 0.3333, 0.5, 0.4747], ["N", 0.5, 0.8333, 0.4747], ["N", 0.5, 0.3333, 0.4747], ["N", 0.6667, 0.6667, 0.4747], ["N", 0.8333, 1.0, 0.4747], ["N", 0.6667, 0.1667, 0.4747], ["N", 0.8333, 0.5, 0.4747], ["N", 0.0, 0.8333, 0.4747], ["N", 1.0, 0.3333, 0.4747], ["Ga", 0.1667, 0.6667, 0.4329], ["Ga", 0.3333, 1.0, 0.4329], ["Ga", 0.1667, 0.1667, 0.4329], ["Ga", 0.3333, 0.5, 0.4329], ["Ga", 0.5, 0.8333, 0.4329], ["Ga", 0.5, 0.3333, 0.4329], ["Ga", 0.6667, 0.6667, 0.4329], ["Ga", 0.8333, 1.0, 0.4329], ["Ga", 0.6667, 0.1667, 0.4329], ["Ga", 0.8333, 0.5, 0.4329], ["Ga", 0.0, 0.8333, 0.4329], ["Ga", 1.0, 0.3333, 0.4329], ["N", 0.0, 0.5, 0.4192], ["N", 0.1667, 0.8333, 0.4192], ["N", 0.0, 0.0, 0.4192], ["N", 0.1667, 0.3333, 0.4192], ["N", 0.3333, 0.6667, 0.4192], ["N", 0.3333, 0.1667, 0.4192], ["N", 0.5, 0.5, 0.4192], ["N", 0.6667, 0.8333, 0.4192], ["N", 0.5, 0.0, 0.4192], ["N", 0.6667, 0.3333, 0.4192], ["N", 0.8333, 0.6667, 0.4192], ["N", 0.8333, 0.1667, 0.4192], ["Ga", 0.0, 0.5, 0.3774], ["Ga", 0.1667, 0.8333, 0.3774], ["Ga", 0.0, 0.0, 0.3774], ["Ga", 0.1667, 0.3333, 0.3774], ["Ga", 0.3333, 0.6667, 0.3774], ["Ga", 0.3333, 0.1667, 0.3774], ["Ga", 0.5, 0.5, 0.3774], ["Ga", 0.6667, 0.8333, 0.3774], ["Ga", 0.5, 0.0, 0.3774], ["Ga", 0.6667, 0.3333, 0.3774], ["Ga", 0.8333, 0.6667, 0.3774], ["Ga", 0.8333, 0.1667, 0.3774], ["N", 0.1667, 0.6667, 0.3637], ["N", 0.3333, 1.0, 0.3637], ["N", 0.1667, 0.1667, 0.3637], ["N", 0.3333, 0.5, 0.3637], ["N", 0.5, 0.8333, 0.3637], ["N", 0.5, 0.3333, 0.3637], ["N", 0.6667, 0.6667, 0.3637], ["N", 0.8333, 1.0, 0.3637], ["N", 0.6667, 0.1667, 0.3637], ["N", 0.8333, 0.5, 0.3637], ["N", 0.0, 0.8333, 0.3637], ["N", 1.0, 0.3333, 0.3637], ["H", 0.3333, 1.0, 0.3419], ["H", 0.1667, 0.1667, 0.3419], ["H", 0.3333, 0.5, 0.3419], ["H", 0.5, 0.8333, 0.3419], ["H", 0.6667, 0.6667, 0.3419], ["H", 0.6667, 0.1667, 0.3419], ["H", 0.8333, 0.5, 0.3419], ["H", 0.0, 0.8333, 0.3419], ["H", 1.0, 0.3333, 0.3419], ["Ga", 0.9936, 0.5012, 0.9975], ["Ga", 0.1671, 0.8361, 0.0054], ["Ga", 0.0018, 0.0018, 0.9988], ["Ga", 0.1647, 0.3342, 0.0007], ["Ga", 0.3296, 0.6654, 0.0014], ["Ga", 0.3443, 0.1722, 0.0002], ["Ga", 0.496, 0.5044, 0.998], ["Ga", 0.6669, 0.8328, 0.0011], ["Ga", 0.4875, 0.9908, 0.999], ["Ga", 0.6657, 0.3381, 0.0014], ["Ga", 0.8285, 0.6674, 0.0027], ["Ga", 0.8313, 0.1658, 0.9962], ["N", 0.1612, 0.6657, 0.0135], ["N", 0.3312, 0.002, 0.0154], ["N", 0.1724, 0.1692, 0.0129], ["N", 0.3287, 0.5, 0.0145], ["N", 0.4985, 0.8314, 0.0143], ["N", 0.5026, 0.3419, 0.0142], ["N", 0.6616, 0.6653, 0.0149], ["N", 0.8362, 0.0042, 0.0129], ["N", 0.6605, 0.1629, 0.0107], ["N", 0.8321, 0.4997, 0.0151], ["N", 0.9995, 0.8357, 0.0141], ["N", 0.9952, 0.3345, 0.0119], ["Ga", 0.1654, 0.6648, 0.0557], ["Ga", 0.3344, 0.0015, 0.0565], ["Ga", 0.1679, 0.1671, 0.0548], ["Ga", 0.3334, 0.4996, 0.0555], ["Ga", 0.5002, 0.8331, 0.0555], ["Ga", 0.5006, 0.3356, 0.0554], ["Ga", 0.6646, 0.6657, 0.0557], ["Ga", 0.834, 0.0013, 0.0546], ["Ga", 0.6663, 0.1657, 0.0541], ["Ga", 0.8336, 0.4997, 0.0558], ["Ga", 0.9991, 0.8342, 0.056], ["Ga", 0.9987, 0.3334, 0.0542], ["N", 0.0, 0.5, 0.0691], ["N", 0.1667, 0.8333, 0.0691], ["N", 0.0, 0.0, 0.0691], ["N", 0.1667, 0.3333, 0.0691], ["N", 0.3333, 0.6667, 0.0691], ["N", 0.3333, 0.1667, 0.0691], ["N", 0.5, 0.5, 0.0691], ["N", 0.6667, 0.8333, 0.0691], ["N", 0.5, 0.0, 0.0691], ["N", 0.6667, 0.3333, 0.0691], ["N", 0.8333, 0.6667, 0.0691], ["N", 0.8333, 0.1667, 0.0691], ["Ga", 0.0, 0.5, 0.1109], ["Ga", 0.1667, 0.8333, 0.1109], ["Ga", 0.0, 0.0, 0.1109], ["Ga", 0.1667, 0.3333, 0.1109], ["Ga", 0.3333, 0.6667, 0.1109], ["Ga", 0.3333, 0.1667, 0.1109], ["Ga", 0.5, 0.5, 0.1109], ["Ga", 0.6667, 0.8333, 0.1109], ["Ga", 0.5, 0.0, 0.1109], ["Ga", 0.6667, 0.3333, 0.1109], ["Ga", 0.8333, 0.6667, 0.1109], ["Ga", 0.8333, 0.1667, 0.1109], ["N", 0.1667, 0.6667, 0.1246], ["N", 0.3333, 1.0, 0.1246], ["N", 0.1667, 0.1667, 0.1246], ["N", 0.3333, 0.5, 0.1246], ["N", 0.5, 0.8333, 0.1246], ["N", 0.5, 0.3333, 0.1246], ["N", 0.6667, 0.6667, 0.1246], ["N", 0.8333, 1.0, 0.1246], ["N", 0.6667, 0.1667, 0.1246], ["N", 0.8333, 0.5, 0.1246], ["N", 0.0, 0.8333, 0.1246], ["N", 1.0, 0.3333, 0.1246], ["Ga", 0.1667, 0.6667, 0.1664], ["Ga", 0.3333, 1.0, 0.1664], ["Ga", 0.1667, 0.1667, 0.1664], ["Ga", 0.3333, 0.5, 0.1664], ["Ga", 0.5, 0.8333, 0.1664], ["Ga", 0.5, 0.3333, 0.1664], ["Ga", 0.6667, 0.6667, 0.1664], ["Ga", 0.8333, 1.0, 0.1664], ["Ga", 0.6667, 0.1667, 0.1664], ["Ga", 0.8333, 0.5, 0.1664], ["Ga", 0.0, 0.8333, 0.1664], ["Ga", 1.0, 0.3333, 0.1664], ["N", 0.0, 0.5, 0.1801], ["N", 0.1667, 0.8333, 0.1801], ["N", 0.0, 0.0, 0.1801], ["N", 0.1667, 0.3333, 0.1801], ["N", 0.3333, 0.6667, 0.1801], ["N", 0.3333, 0.1667, 0.1801], ["N", 0.5, 0.5, 0.1801], ["N", 0.6667, 0.8333, 0.1801], ["N", 0.5, 0.0, 0.1801], ["N", 0.6667, 0.3333, 0.1801], ["N", 0.8333, 0.6667, 0.1801], ["N", 0.8333, 0.1667, 0.1801], ["Ga", 0.0, 0.5, 0.2219], ["Ga", 0.1667, 0.8333, 0.2219], ["Ga", 0.0, 0.0, 0.2219], ["Ga", 0.1667, 0.3333, 0.2219], ["Ga", 0.3333, 0.6667, 0.2219], ["Ga", 0.3333, 0.1667, 0.2219], ["Ga", 0.5, 0.5, 0.2219], ["Ga", 0.6667, 0.8333, 0.2219], ["Ga", 0.5, 0.0, 0.2219], ["Ga", 0.6667, 0.3333, 0.2219], ["Ga", 0.8333, 0.6667, 0.2219], ["Ga", 0.8333, 0.1667, 0.2219], ["N", 0.1667, 0.6667, 0.2356], ["N", 0.3333, 1.0, 0.2356], ["N", 0.1667, 0.1667, 0.2356], ["N", 0.3333, 0.5, 0.2356], ["N", 0.5, 0.8333, 0.2356], ["N", 0.5, 0.3333, 0.2356], ["N", 0.6667, 0.6667, 0.2356], ["N", 0.8333, 1.0, 0.2356], ["N", 0.6667, 0.1667, 0.2356], ["N", 0.8333, 0.5, 0.2356], ["N", 0.0, 0.8333, 0.2356], ["N", 1.0, 0.3333, 0.2356], ["H", 0.3333, 1.0, 0.2573], ["H", 0.1667, 0.1667, 0.2573], ["H", 0.3333, 0.5, 0.2573], ["H", 0.5, 0.8333, 0.2573], ["H", 0.6667, 0.6667, 0.2573], ["H", 0.6667, 0.1667, 0.2573], ["H", 0.8333, 0.5, 0.2573], ["H", 0.0, 0.8333, 0.2573], ["H", 1.0, 0.3333, 0.2573], ["Si", 0.0236, 0.65, 0.654], ["O", 0.3657, 0.391, 0.6863], ["O", 0.4702, 0.7623, 0.9265], ["O", 0.5786, 0.0783, 0.7376], ["Si", 0.872, 0.1116, 0.6994], ["O", 0.5216, 0.7771, 0.8301], ["O", 0.8298, 0.2226, 0.8999], ["O", 0.4633, 0.4947, 0.96], ["O", 0.8238, 0.6591, 0.9647], ["O", 0.5108, 0.3029, 0.9163], ["O", 0.9848, 0.9192, 0.7936], ["Ga", 0.0888, 0.1063, 0.6626], ["O", 0.3696, 0.8002, 0.8712], ["O", 0.8132, 0.5616, 0.9154], ["Si", 0.7506, 0.1266, 0.9278], ["O", 0.6953, 0.0354, 0.6932], ["Ga", 0.1355, 0.2531, 0.7847], ["O", 0.722, 0.4272, 0.7656], ["Si", 0.4969, 0.4539, 0.7079], ["O", 0.8951, 0.642, 0.6711], ["O", 0.6456, 0.2886, 0.6388], ["O", 0.4678, 0.5527, 0.7296], ["O", 0.4538, 0.6405, 0.7829], ["Ga", 0.2911, 0.6871, 0.6866], ["O", 0.3139, 0.0338, 0.8296], ["Si", 0.5512, 0.2411, 0.943], ["O", 0.0115, 0.7197, 0.6243], ["O", 0.1423, 0.101, 0.6982], ["O", 0.804, 0.005, 0.8006], ["O", 0.0368, 0.0059, 0.9607], ["Si", 0.0419, 0.848, 0.7712], ["O", 0.7072, 0.165, 0.7895], ["Si", 0.2328, 0.998, 0.8595], ["O", 0.9011, 0.8089, 0.89], ["Si", 0.8342, 0.1609, 0.8072], ["Si", 0.2921, 0.8165, 0.7868], ["O", 0.9925, 0.4835, 0.7546], ["O", 0.4917, 0.1948, 0.7757], ["O", 0.8961, 0.0378, 0.671], ["Si", 0.1846, 0.4852, 0.8781], ["O", 0.3423, 0.1023, 0.8833], ["O", 0.7677, 0.3815, 0.6883], ["O", 0.8208, 0.1805, 0.6378], ["Si", 0.0692, 0.0626, 0.7294], ["O", 0.9446, 0.6799, 0.7744], ["O", 0.6559, 0.8337, 0.6377], ["Si", 0.7644, 0.6569, 0.8971], ["O", 0.2453, 0.7853, 0.9211], ["O", 0.6877, 0.5586, 0.8696], ["O", 0.4272, 0.1684, 0.9659], ["Si", 0.54, 0.0141, 0.7056], ["O", 0.1651, 0.328, 0.9609], ["Ga", 0.7161, 0.9985, 0.6531], ["O", 0.073, 1.0, 0.633], ["O", 0.861, 0.5906, 0.7243], ["Si", 0.2206, 0.7521, 0.8872], ["O", 0.2857, 0.5542, 0.8501], ["Si", 0.364, 0.7195, 0.842], ["Si", 0.6349, 0.8125, 0.9306], ["Si", 0.7861, 0.5319, 0.6941], ["O", 0.1615, 0.8394, 0.8712], ["O", 0.2523, 0.2576, 0.811], ["O", 0.6113, 0.1399, 0.934], ["O", 0.238, 0.2261, 0.9138], ["Si", 0.94, 0.9382, 0.8685], ["O", 0.2291, 0.4488, 0.7608], ["Si", 0.5624, 0.0911, 0.7721], ["O", 0.6728, 0.8228, 0.9634], ["O", 0.4698, 0.478, 0.6365], ["O", 0.1001, 0.0219, 0.8584], ["O", 0.6851, 0.3788, 0.9598], ["Si", 0.549, 0.4513, 0.8514], ["O", 0.1773, 0.7322, 0.6659], ["Si", 0.1593, 0.547, 0.7475], ["O", 0.6615, 0.7012, 0.9131], ["Si", 0.4028, 0.5123, 0.7615], ["O", 0.5195, 0.5443, 0.8293], ["O", 0.2688, 0.4924, 0.9064], ["O", 0.9167, 0.0611, 0.7273], ["O", 0.4317, 0.8528, 0.7012], ["O", 0.7088, 0.7413, 0.7964], ["O", 0.5271, 0.0126, 0.6378], ["Ga", 0.3154, 0.4881, 0.9425], ["O", 0.9137, 0.0604, 0.8801], ["Ga", 0.8597, 0.3269, 0.6647], ["O", 0.4155, 0.3721, 0.8731], ["O", 0.8269, 0.1819, 0.8416], ["Ga", 0.1262, 0.1654, 0.9431], ["O", 0.9857, 0.2673, 0.7943], ["O", 0.1164, 0.5864, 0.8829], ["O", 0.8397, 0.8641, 0.8416], ["Si", 0.906, 0.1995, 0.8722], ["O", 0.3714, 0.1417, 0.6395], ["O", 0.3213, 0.5847, 0.6579], ["Si", 0.881, 0.5404, 0.7552], ["O", 0.5135, 0.3377, 0.7265], ["O", 0.6444, 0.5417, 0.6916], ["Ga", 0.3826, 0.2095, 0.8157], ["Si", 0.5552, 0.6765, 0.8104], ["O", 0.1916, 0.3101, 0.6421], ["O", 0.5113, 0.1173, 0.6852], ["Si", 0.3507, 0.7755, 0.9433], ["Si", 0.5103, 0.1446, 0.6512], ["O", 0.1893, 0.5623, 0.714], ["O", 0.2734, 0.7456, 0.8177], ["O", 0.1982, 0.8879, 0.7801], ["O", 0.4664, 0.4165, 0.774], ["O", 0.2482, 0.6971, 0.7626], ["Si", 0.3733, 0.25, 0.8963], ["O", 0.454, 0.9383, 0.7834], ["O", 0.3902, 0.8947, 0.9668], ["O", 0.9587, 0.5159, 0.9594], ["O", 0.0623, 0.3304, 0.87], ["O", 0.9815, 0.4878, 0.6419], ["Si", 0.8387, 0.8848, 0.8079], ["Si", 0.3389, 0.4474, 0.6563], ["O", 0.5501, 0.33, 0.8323], ["O", 0.7101, 0.9704, 0.9182], ["O", 0.0383, 0.9079, 0.7397], ["O", 0.1612, 0.1758, 0.7529], ["Si", 0.8308, 0.5357, 0.9486], ["Si", 0.5547, 0.3493, 0.7601], ["O", 0.2827, 0.6267, 0.9622], ["O", 0.8416, 0.17, 0.9571], ["O", 0.9402, 0.2741, 0.6931]]}, "definitions": "The barrier for holes is the channel's valence edge less the insulator's, and that for electrons is the insulator's conduction edge less the channel's. By our own rule, the glass's valence edge passes over one filled level for every 20 anions, which in oxides usually puts it 0.2 to 0.7 eV under the highest, and with nitrogen can put it further. Its conduction edge passes over up to as many empty levels that are spread over fewer than ten atoms.", "run_times": ["r²SCAN and HSE06 on the channel's crystal (4 atoms): 11 s on 16 vCPUs (Intel Xeon).", "melt, quench and vibrations of the glass with PET-MAD, 6 runs (116 atoms): 928 to 2,333 s each on 4 vCPUs (AMD EPYC, Intel Xeon).", "r²SCAN relaxation of the glass in the DFT code, 6 runs (116 atoms): 116 to 770 s each on 16 vCPUs (AMD EPYC, Intel Xeon).", "levels of the glass in the DFT code, once with HSE06 and twice with dielectric-dependent PBE0, 6 runs (116 atoms): 387 to 1,150 s each on 16 vCPUs (AMD EPYC, Intel Xeon).", "melt and quench of the insulator on the channel with PET-MAD, 10 runs (293 atoms): 918 to 1,964 s each on 16 vCPUs (AMD EPYC, Intel Xeon).", "r²SCAN relaxation of the stack in the DFT code, 10 runs (383 atoms): 296 to 545 s each on 16 vCPUs (AMD EPYC, Intel Xeon)."]}